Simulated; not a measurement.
{"formula": "Sc2TiRh5Si2", "space_group": "P4/mbm", "property": "Bader charges", "method": {"name": "r²SCAN, with Bader's analysis of the density", "program": "our DFT code", "known_error": "In our tests on over 100 crystals, our DFT code's and VASP's mean charges of an element differed by 0.01 e in the median, and by about 0.3 e at most, in perchlorates, where our DFT code's match a calculation with all the electrons."}, "notes": ["Sites are numbered by element in the order of the structure's list, and are given only where an element's atoms differ by 0.05 e or more.", "A Bader charge is not an oxidation state: in a salt it's usually smaller, and in an alloy it also counts how the atoms share the space.", "Our own script averages the atoms' charges, and gives any maximum of the density on a bond between two like atoms of a non-metal or metalloid to those atoms.", "Electrons between the atoms, as in an electride, count as an atom's unless the density has a maximum there."], "structure": {"cell": {"a": 9.368, "c": 3.45}, "sites": [["Sc", "4g", 0.1721, 0.6721, 0], ["Ti", "2a", 0, 0, 0], ["Rh", "2c", 0, 0.5, 0.5], ["Rh", "8j", 0.0704, 0.2081, 0.5], ["Si", "4g", 0.3736, 0.8736, 0]], "relaxed_in": "r²SCAN", "starting_structure": "a calculated one from the Alexandria database"}, "values": {"mean_charges_e": {"Sc": 1.67, "Ti": 1.5, "Rh": -1.2, "Si": 0.57}, "charges_of_unlike_sites_e": {"Rh1": -1.15, "Rh2": -1.21}, "mean_basin_volumes_Å3": {"Sc": 10.3, "Ti": 10.1, "Rh": 19.8, "Si": 10.8}}, "ground_state": {"method": "r²SCAN", "program": "our DFT code", "energy_above_hull_meV_per_atom": 26, "magnetic_order": "none"}, "run_times": {"this_property": ["Our DFT code, r²SCAN single point with Bader charges (20 atoms, 288 k-points): 29 s on 16 vCPUs (AMD EPYC)."]}}